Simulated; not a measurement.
{"formula": "MgSn(BO3)2", "space_group": "R-3", "property": "orbital make-up of the electronic states", "method": {"name": "r²SCAN, with Löwdin's projections of the states", "program": "our DFT code", "known_error": "In our tests on 61 crystals, our DFT code and VASP agreed within 0.05 eV on a centre and 1 point on a share nine times in ten, but another choice of orbitals often changes a share by 10 to 60% of itself, and typically moves a centre by 0.1 eV, or by 0.3 for an early metal's d and 0.7 for a metal's p."}, "notes": ["Our DFT code projects the states on free atoms' orbitals, made orthogonal by Löwdin's method, and our own script averages over energy, so counts and shares are approximate.", "A shell's centre is the mean energy of the middle 80% of its filled states, over all its element's atoms, and its marks are the means around their 10% and 90% points. Its count includes its share of the bonds, so a formally empty shell has one too.", "What a shell has below the lowest energy that is counted, as in the 2s bands of N, O and F, is left out, so its count can be short.", "Energies are from the valence-band top, and states are counted down to −12 eV, or −17 for Sn 5s. A shell may have gaps between its marks, so its centre is a mean and needn't be a level. Weight in a distant band can pull a mark far out, and the centre too.", "The shares of the highest filled and the lowest empty state are means over any states that are degenerate with them. Those within 0.3 eV can differ, since a flatter band nearby can outweigh that state.", "The rest of the states lies in shells that aren't named, such as most elements' outer s, or in no orbital, as between the atoms. At the lowest empty state it is so large that the named shells are a poor description. Most metals' empty p shells aren't projected on, so their neighbours' counts and shares take in part of that weight.", "These states are calculated without spin–orbit coupling, which would split Sn 5p.", "The remaining notes are on the crystal's structure and ground state.", "The gap in r²SCAN is typically 20 to 30% too narrow, by our tests."], "values": {"filled_shells": {"Sn 5s": {"electrons_per_atom": 0.7, "centre_eV": -7.0, "lower_mark_eV": -7.7, "upper_mark_eV": -3.3}, "Sn 5p": {"electrons_per_atom": 0.9, "centre_eV": -4.55, "lower_mark_eV": -6.3, "upper_mark_eV": -1.8}, "B 2p": {"electrons_per_atom": 1.0, "centre_eV": -4.36, "lower_mark_eV": -6.0, "upper_mark_eV": -2.1}, "O 2p": {"electrons_per_atom": 5.0, "centre_eV": -2.69, "lower_mark_eV": -5.9, "upper_mark_eV": -0.4}}, "shares_within_0.3_eV_of_the_valence_band_top_percent": {"O 2p": 97, "B 2p": 1, "the rest": 1}, "shares_within_0.3_eV_of_the_conduction_band_bottom_percent": {"Sn 5s": 40, "O 2p": 18, "B 2p": 4, "Sn 5p": 1, "the rest": 37}, "shares_of_the_highest_filled_state_percent": {"O 2p": 97, "B 2p": 1, "the rest": 1}, "shares_of_the_lowest_empty_state_percent": {"Sn 5s": 38, "O 2p": 15, "B 2p": 2, "the rest": 45}}, "structure": {"cell": {"a": 4.715, "c": 14.935}, "sites": [["Mg", "3a", 0, 0, 0], ["Sn", "3b", 0, 0, 0.5], ["B", "6c", 0, 0, 0.248], ["O", "18f", 0.0023, 0.2931, 0.2485]], "relaxed_in": "r²SCAN", "starting_structure": "a calculated one from the Materials Project"}, "ground_state": {"method": "r²SCAN", "program": "our DFT code", "energy_above_hull_meV_per_atom": 0, "magnetic_order": "none"}, "run_times": {"this_property": ["Our DFT code, r²SCAN single point with density of states (10 atoms, 7×7×7 k-mesh, 14×14×14 k-mesh for the density of states): 13 s on 16 vCPUs (AMD EPYC)."]}}